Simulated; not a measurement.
{"title": "HCl breaking the Si–Si back bond of (*Si)₃SiF, on Si(111), with one F on each top Si atom", "sort": "cleavage of a back bond", "process": "chemical etching, by neutral molecules or atoms in a vacuum, with no ions, light or solvent", "equation": "(*Si)₃SiF + HCl(g) → (*Si)₂SiClF + *SiH", "notation": "A star marks an atom that is bound to the rest of the solid, a dot a dangling bond, and (g) one molecule or atom in the gas.", "surface": "Si(111), with one F on each top Si atom.", "molecules": ["HCl, hydrogen chloride"], "series": [{"series": "A molecule breaks one of a surface atom's bonds (the proton's relay: none; the surface: Si(111), with one F on each top Si atom; the site: 1; the bond: to *Si (a back bond); the atom's end groups: F; the atom's bonds to the solid: 3)", "what_changes": "the etchant", "here": "HCl"}, {"series": "A molecule breaks one of a surface atom's bonds (the etchant: HCl; the proton's relay: none; the atom's end groups: F; the atom's bonds to the solid: 3; the kind of bond: one to the solid)", "what_changes": "the surface and its site, and where an atom has unlike bonds the one that breaks", "here": "Si(111), with one F on each top Si atom; site 1; (*Si)₃SiF; bond to *Si (a back bond)"}, {"series": "A molecule breaks one of a surface atom's bonds (the etchant: HCl; the proton's relay: none; the surface: Si(111), with one F on each top Si atom; the site: 1; the atom's end groups at first: F; the kind of bond: one to the solid; the earlier steps' gas: F₂)", "what_changes": "the number of earlier steps on that atom", "here": "0, (*Si)₃SiF, bond to *Si (a back bond)"}], "method": {"slab": "The slab was cut from the bulk crystal, with 3 bilayers and an H-capped back. The lowest bilayer and its H are held. For this record DFT relaxed all but the 27 held atoms of the slab's 72 (Si₅₄H₉F₉), in a periodic cell of 11.53 by 11.53 Å at 120° (1.15 nm²) that is 27.5 Å high. The cell's sides and the held atoms' places were set beforehand, with our DFT code, another plane-wave PAW code.", "dft": "Plane-wave PAW DFT in VASP 6.6.1, with a cutoff of 500 eV, a 2×2 mesh of k-points shifted from Γ by 0.5 and 0.5 of a step, Gaussian smearing of 0.01 eV and a dipole correction. Each gas is one molecule in a box, at the same cutoff. The PAW datasets are VASP's Cl_h, F_GW_new, H_GW and Si, whose projectors are applied in real space on slabs. Structures were converged on r²SCAN+rVV10's own forces, to 0.03 eV/Å unless a doubt says otherwise, by our optimiser, in which a learned potential only chooses the next point. Each energy is then a single point from a fresh start, with its total moment held at a whole number. Where a closed shell on a slab had orbitals that polarise easily, or a narrow gap, a start with opposed moments was tried too, and a triplet if that won, if the gap was narrow or, in r²SCAN+rVV10, if one atom had filled and empty levels close together. A molecule with a small gap was tried at other total moments. Other methods began from r²SCAN+rVV10's moments, and on a slab kept an open shell's total. The lowest state is given, and that search can miss a lower one. The values in HSE06-D3(BJ), rev-vdW-DF2 and RPBE are such single points on r²SCAN+rVV10's structures, and not those methods' own minima or saddles. RPBE has no dispersion term, so can put a state that dispersion binds, as it does a large adsorbed molecule, far too high. Short launches in RPBE start each run, seed its spins, and print the charges of r²SCAN+rVV10's orbitals, which they then hold still. Their energies and forces, of which VASP can warn, aren't used. HSE06's exact exchange is on VASP's coarser grid (PRECFOCK = Fast), which by an estimate puts about 1% of such cases off by 0.02 to 0.05 eV, or over 10% of a small value.", "search": "Paths were searched with the potential PET-MAD (PET-MAD-S 1.6, learned from r²SCAN without spin), with D3(BJ) added. From 3 choices of reacting atoms it relaxed 96 poses with the bonds half made, tried to climb from 2 of them to saddles, and drove the bonds from 10 other starts, and found 12 paths, repeats included. 3 of the lowest paths were then tried in DFT. The record gives one that runs downhill from the gas if there is one, and otherwise the lowest, preferring those without side reactions. Each saddle has a negative curvature in DFT, and was followed down on both sides. A lower path, or another reaction altogether, may exist. Any barrier between the gas and the path's start wasn't searched for in DFT. Beside those counts, a second search from 22 new starts, with another learned potential, offered DFT one further path. The lowest product was also sought by a second search, from new starts.", "clusters": "A value “on a cluster” is the slab's in HSE06-D3(BJ), plus the named method's less HSE06-D3(BJ)'s on H16ClFSi7, which is cut from each structure around the reacting atoms, with H on its 15 cut bonds. A gas is its own cluster. Those runs are PySCF's, all-electron and scalar-relativistic (X2C), with density fitting and no counterpoise correction. The functionals are in x2c-TZVPPall with added diffuse functions, and the VV10 and rVV10 terms are evaluated on densities that were converged without them. CCSD(T) is on restricted Hartree–Fock orbitals in x2c-TZVPPall, with a frozen core, and without the empty natural orbitals that MP2 and HSE06 hardly fill. MP2 adds those orbitals and the step to x2c-QZVPPall with diffuse functions, without extrapolating. Whatever the cluster leaves out, such as most of a molecule's binding by dispersion, stays the hybrid's. As a test of the cut, the change from r²SCAN+rVV10 to HSE06-D3(BJ) in the barrier differs by 0.05 eV between cluster and slab, or 3% of that value. In six steps of deposition, ωB97M-V's values on a cluster lay a mean 0.07 eV (6%) from its values on the whole slab in our DFT code, mostly binding more, and 0.19 eV (25%) for one adsorption.", "zero_point_terms": "They are harmonic, from the vibrations of 10 atoms at and around the reacting bonds, with all the others held. DFT's are from central differences of 0.03 Å, which soften the turning of an X–H, so that a free H₂'s or HF's reads up to about 200i cm⁻¹. "}, "known_errors": ["Where 17 saddles from the same search were set against experiments, mostly for small molecules on silicon and metals, r²SCAN+rVV10's energy from the gas was off by 0.38 eV on average (70% of their mean size), and too low in 16. Against seven measured activation energies of eliminations from silanes, halodisilanes and germanes in the gas, r²SCAN+rVV10 with zero-point terms was off by 0.18 eV on average (8%), and missed our mark on the changes between like reactions (0.28 eV off, or about 100% of their mean size). On those molecules ωB97M-V (7%) and CCSD(T) (5%) met our marks. The highest step of one atom's removal didn't predict the measured activation energies of eight whole etches of Si and SiO₂, and missed our mark. Three of those, all by halogens or their atoms, had a stage for which no path to a stable product was found, and the other five were off by 0.8 eV on average (about 80%). These checks, and any counts of repeated searches, are from calculations in our DFT code, another code. The quickest 26 of 28 steps that were searched afresh in both codes had the same sort of outcome, though in one a search found only a part of the path. Their r²SCAN+rVV10 barriers and other energies differed by a mean 0.018 eV (under 2%), and by at most 0.05 eV but for two reaction energies (0.13 and 0.28 eV), whose searches probably found different products. The other 2 weren't compared.", "In a random 44 steps with a whole barrier, a harder search from another seed moved that by a mean 0.04 eV (3%), and lowered no highest saddle by over 0.05 eV, but in two it found only a barrier 0.3 or 0.5 eV (5 or 48%) higher. Of eight with a partial or stray path, it lowered one by 1.05 eV (75% of those barriers' mean). Of 11 with no barrier, it gave a saddle in one. ", "Energies are electronic ones, extrapolated to no smearing, with no zero-point, thermal or entropy terms and no spin–orbit coupling. They hold for this slab and coverage, and the slab's size wasn't varied for this case."], "doubts": ["The full, ordered layer is an idealised ending."], "reacting_bonds": {"mechanism_searched": "The reacting Si atom gains Cl, and the Si atom from which it parts gains H.", "site_and_mechanism": "directly", "bonds_to_form": ["Si46–Cl73", "Si45–H74"], "bonds_to_break": ["Cl73–H74", "Si46–Si45"]}, "outcome": "One saddle was found on the path.", "values": [{"quantity": "barrier", "definition": "The energy of the saddle less that of the path's start.", "eV": {"r²SCAN+rVV10": 1.76, "CCSD(T) on a cluster": 2.22, "HSE06-D3(BJ)": 1.93, "rev-vdW-DF2": 1.68, "RPBE": 2.13, "ωB97M-V on a cluster": 2.11}, "agreement": "The slab's 3 methods with dispersion span 0.25 eV, or 14% of r²SCAN+rVV10's value.", "zero_point_term_to_add_eV": {"r²SCAN+rVV10": -0.08}}, {"quantity": "saddle's energy from the gas", "definition": "The energy of the saddle less that of the reactants apart. It's negative where the saddle lies below the gas's level.", "eV": {"r²SCAN+rVV10": 1.65, "CCSD(T) on a cluster": 2.13, "HSE06-D3(BJ)": 1.82, "rev-vdW-DF2": 1.59, "RPBE": 2.22, "ωB97M-V on a cluster": 2.01}, "agreement": "The slab's 3 methods with dispersion agree on the sign, and span 0.23 eV, or 14% of r²SCAN+rVV10's value. RPBE, without dispersion, has the same sign as r²SCAN+rVV10.", "zero_point_term_to_add_eV": {"r²SCAN+rVV10": -0.06}}, {"quantity": "reverse barrier", "definition": "The energy of the saddle less that of the path's end.", "eV": {"r²SCAN+rVV10": 1.82, "CCSD(T) on a cluster": 2.16, "HSE06-D3(BJ)": 1.86, "rev-vdW-DF2": 1.68, "RPBE": 1.63, "ωB97M-V on a cluster": 2.17}, "agreement": "The slab's 3 methods with dispersion span 0.18 eV, or 10% of r²SCAN+rVV10's value.", "zero_point_term_to_add_eV": {"r²SCAN+rVV10": -0.12}}, {"quantity": "largest rise", "definition": "Each method's own largest rise from one state to a later one, between the reactants and the products, among the states that it calculated. In r²SCAN+rVV10 it's from the path's start to the saddle.", "eV": {"r²SCAN+rVV10": 1.76, "CCSD(T) on a cluster": 2.22, "HSE06-D3(BJ)": 1.93, "rev-vdW-DF2": 1.68, "RPBE": 2.22, "ωB97M-V on a cluster": 2.11}, "agreement": "The slab's 3 methods with dispersion span 0.25 eV, or 14% of r²SCAN+rVV10's value.", "zero_point_term_to_add_eV": {"r²SCAN+rVV10": -0.08}}, {"quantity": "adsorption energy", "definition": "The energy of the path's start less that of the reactants apart. It's negative where the gas binds, before it reacts. Only places near the reacting sites were searched.", "eV": {"r²SCAN+rVV10": -0.11, "CCSD(T) on a cluster": -0.1, "HSE06-D3(BJ)": -0.11, "rev-vdW-DF2": -0.1, "RPBE": 0.09, "ωB97M-V on a cluster": -0.1}, "agreement": "The slab's 3 methods with dispersion agree on the sign, and span 0.01 eV, or 9% of r²SCAN+rVV10's value. RPBE, without dispersion, has the opposite sign to r²SCAN+rVV10.", "zero_point_term_to_add_eV": {"r²SCAN+rVV10": 0.02}}, {"quantity": "reaction energy", "definition": "The energy of the path's end less that of the reactants apart. It's negative where the step releases energy. The product is the minimum in which this path ends, and may not be the lowest.", "eV": {"r²SCAN+rVV10": -0.18, "CCSD(T) on a cluster": -0.03, "HSE06-D3(BJ)": -0.05, "rev-vdW-DF2": -0.09, "RPBE": 0.59, "ωB97M-V on a cluster": -0.16}, "agreement": "The slab's 3 methods with dispersion agree on the sign, and span 0.13 eV, or 72% of r²SCAN+rVV10's value. RPBE, without dispersion, has the opposite sign to r²SCAN+rVV10.", "zero_point_term_to_add_eV": {"r²SCAN+rVV10": 0.06}}], "rate_constants": {"about": "log₁₀ of rates in s⁻¹ over one saddle at one site, by harmonic transition-state theory. Each takes its method's energies, and r²SCAN+rVV10's quantum vibrations of the atoms that the zero-point terms cover, with those under 50 cm⁻¹ raised to that. The spread is that of the methods with dispersion. It isn't the whole error, since tunnelling, other paths, anharmonic motion and the other atoms' entropy are left out. None is given where a barrier is too low for the theory, or from a molecule that the method binds by under 3kT. They haven't been checked against measurements, and aren't rates of growth or etching.", "tables": [{"of": "From the gas over the saddle. It's for a free site and an ideal gas at 1 Torr, and holds while adsorbed molecules mostly desorb again. None is given where they would mostly fill the site.", "rates": [{"celsius": 25, "log10_per_second": {"r²SCAN+rVV10": -24.1, "CCSD(T) on a cluster": -32.1, "HSE06-D3(BJ)": -26.9, "rev-vdW-DF2": -23.0, "RPBE": -33.6, "ωB97M-V on a cluster": -30.1}, "spread_in_decades": 9.1}, {"celsius": 250, "log10_per_second": {"r²SCAN+rVV10": -12.4, "CCSD(T) on a cluster": -17.0, "HSE06-D3(BJ)": -14.0, "rev-vdW-DF2": -11.8, "RPBE": -17.9, "ωB97M-V on a cluster": -15.9}, "spread_in_decades": 5.2}, {"celsius": 600, "log10_per_second": {"r²SCAN+rVV10": -6.1, "CCSD(T) on a cluster": -8.8, "HSE06-D3(BJ)": -7.0, "rev-vdW-DF2": -5.7, "RPBE": -9.3, "ωB97M-V on a cluster": -8.1}, "spread_in_decades": 3.1}]}, {"of": "From the path's start over the saddle. The molecule can desorb instead, so this doesn't rank gases by how readily they react.", "rates": [{"celsius": 25, "log10_per_second": {"r²SCAN+rVV10": -17.1, "CCSD(T) on a cluster": null, "HSE06-D3(BJ)": -20.0, "rev-vdW-DF2": null, "RPBE": null, "ωB97M-V on a cluster": -23.0}}]}, {"of": "Backwards from the path's end over the saddle.", "rates": [{"celsius": 25, "log10_per_second": {"r²SCAN+rVV10": -15.8, "CCSD(T) on a cluster": -21.4, "HSE06-D3(BJ)": -16.5, "rev-vdW-DF2": -13.4, "RPBE": -12.5, "ωB97M-V on a cluster": -21.7}, "spread_in_decades": 8.3}, {"celsius": 250, "log10_per_second": {"r²SCAN+rVV10": -3.2, "CCSD(T) on a cluster": -6.4, "HSE06-D3(BJ)": -3.5, "rev-vdW-DF2": -1.8, "RPBE": -1.3, "ωB97M-V on a cluster": -6.5}, "spread_in_decades": 4.7}, {"celsius": 600, "log10_per_second": {"r²SCAN+rVV10": 3.6, "CCSD(T) on a cluster": 1.7, "HSE06-D3(BJ)": 3.4, "rev-vdW-DF2": 4.5, "RPBE": 4.8, "ωB97M-V on a cluster": 1.6}, "spread_in_decades": 2.9}]}]}, "notes": ["A separate search over sites and conformers found no product of this equation alone that lies more than 0.05 eV below this path's."], "states": {"about": "All of these are r²SCAN+rVV10's, unless a key names another method. An atom's number is its place in the cell, and a bonded neighbour is any atom within about 1.3 times the sum of the covalent radii, which at a saddle can be a mere contact. Energies count from the surface before the step, with any arriving gas far away. An imaginary wavenumber is from DFT's curvature along a direction that the optimiser's model gave, so its size is roughly a lower limit. Stiff vibrations are the harmonic ones above 1300 cm⁻¹, of the atoms around the reacting bonds alone. A slab's gap and edges are those of the whole thin slab at its k-points, surface states and underside included, so they aren't the material's own. Those points omit Γ, so they can overstate even the slab's gap, and serve only to compare states. Where a molecule has no bound empty level, its LUMO is a state of its box. The dipole is the whole cell's, and is positive where its positive end is on top. Bader's charges are left out where their basins were doubtful, and on a slab with covalent bonds between like atoms, where their signs can mislead. Hirshfeld's are on another scale, and are usually several times smaller. ", "in_order": [{"state": "the surface before the step", "is": "a minimum", "lengths_Å": {"Si46–Si45": 2.34}, "bonded_neighbours_Å": {"Si45": "Si54 2.34, Si46 2.34, Si48 2.35, Si30 2.35", "Si46": "F64 1.60, Si37 2.34, Si45 2.34, Si43 2.34"}, "hirshfeld_charges_e": {"Si45": -0.02, "Si46": 0.19}, "gap_eV": {"r²SCAN+rVV10": 1.3, "HSE06-D3(BJ)": 1.74}, "band_edges_from_the_vacuum_eV": {"r²SCAN+rVV10": {"highest_filled": -6.83, "lowest_empty": -5.54}, "HSE06-D3(BJ)": {"highest_filled": -7.18, "lowest_empty": -5.45}}, "dipole_e_Å": -1.22}, {"state": "the arriving gas", "is": "a molecule of HCl", "lengths_Å": {"Cl73–H74": 1.28}, "stiff_vibrations_per_cm": [2979], "bonded_neighbours_Å": {"Cl73": "H74 1.28", "H74": "Cl73 1.28"}, "hirshfeld_charges_e": {"Cl73": -0.11, "H74": 0.11}, "homo_lumo_gap_eV": {"r²SCAN+rVV10": 7.79, "HSE06-D3(BJ)": 8.3}}, {"state": "the path's start", "is": "a minimum", "energy_eV": -0.11, "lengths_Å": {"Si46–Cl73": 4.26, "Si45–H74": 5.04, "Cl73–H74": 1.28, "Si46–Si45": 2.35}, "stiff_vibrations_per_cm": [2967], "bonded_neighbours_Å": {"Si45": "Si54 2.35, Si48 2.35, Si46 2.35, Si30 2.37", "Si46": "F64 1.60, Si43 2.34, Si37 2.34, Si45 2.35", "Cl73": "H74 1.28", "H74": "Cl73 1.28"}, "hirshfeld_charges_e": {"Si45": -0.01, "Si46": 0.18, "Cl73": -0.09, "H74": 0.11}, "gap_eV": {"r²SCAN+rVV10": 1.3, "HSE06-D3(BJ)": 1.74}, "dipole_e_Å": -1.12}, {"state": "the saddle", "is": "a saddle", "energy_eV": 1.65, "lengths_Å": {"Si46–Cl73": 2.33, "Si45–H74": 1.84, "Cl73–H74": 1.46, "Si46–Si45": 2.77}, "angles_deg": {"H74–Cl73–Si46": 62, "Si45–Si46–Cl73": 80, "Cl73–H74–Si45": 168, "Si46–Si45–H74": 49}, "imaginary_wavenumber_per_cm": 682, "stiff_vibrations_per_cm": [1329], "bonded_neighbours_Å": {"Si45": "H74 1.84, Si54 2.35, Si48 2.35, Si30 2.36, Si46 2.77", "Si46": "F64 1.65, Cl73 2.33, Si37 2.34, Si43 2.35, Si45 2.77", "Cl73": "H74 1.46, Si46 2.33", "H74": "Cl73 1.46, Si45 1.84"}, "hirshfeld_charges_e": {"Si45": -0.05, "Si46": 0.2, "Cl73": 0.08, "H74": 0.02}, "gap_eV": {"r²SCAN+rVV10": 1.2, "HSE06-D3(BJ)": 1.62}, "dipole_e_Å": -1.04}, {"state": "the path's end", "is": "a minimum", "energy_eV": -0.18, "lengths_Å": {"Si46–Cl73": 2.05, "Si45–H74": 1.5, "Cl73–H74": 2.74, "Si46–Si45": 3.35}, "stiff_vibrations_per_cm": [2091], "bonded_neighbours_Å": {"Si45": "H74 1.50, Si30 2.32, Si54 2.33, Si48 2.33", "Si46": "F64 1.61, Cl73 2.05, Si37 2.36, Si43 2.36", "Cl73": "Si46 2.05", "H74": "Si45 1.50"}, "hirshfeld_charges_e": {"Si45": 0.04, "Si46": 0.25, "Cl73": -0.02, "H74": -0.09}, "gap_eV": {"r²SCAN+rVV10": 1.38, "HSE06-D3(BJ)": 1.82}, "dipole_e_Å": -1.17}]}, "structures": {"about": "Positions in Å of the reacting groups and the atoms that hold them, with the vacuum along +z. The minima and saddles are r²SCAN+rVV10's. The slab is periodic in its plane, so two bonded atoms may be printed a cell apart.", "the path's start": "Si30 3.84 2.22 11.44; Si37 5.77 5.55 13.75; Si43 1.92 5.55 13.75; Si45 3.85 2.23 13.81; Si46 3.84 4.47 14.52; Si48 5.78 1.10 14.53; Si54 1.91 1.10 14.53; F64 3.84 4.56 16.12; Cl73 3.93 2.52 18.31; H74 4.16 1.35 18.77", "the saddle": "Si30 3.85 2.25 11.42; Si37 5.82 5.55 13.78; Si43 1.86 5.54 13.78; Si45 3.84 2.32 13.78; Si46 3.84 4.87 14.85; Si48 5.73 1.09 14.47; Si54 1.96 1.11 14.47; F64 3.83 6.14 15.90; Cl73 3.92 3.60 16.80; H74 3.93 2.89 15.53", "the path's end": "Si30 3.84 2.14 11.32; Si37 5.79 5.64 13.86; Si43 1.90 5.64 13.86; Si45 3.85 2.17 13.64; Si46 3.85 5.17 15.13; Si48 5.77 1.17 14.49; Si54 1.92 1.17 14.50; F64 3.85 6.42 16.15; Cl73 3.85 3.63 16.48; H74 3.85 3.66 13.74"}, "run_times": ["search for the step's paths with the learned potential PET-MAD and D3(BJ) (74 atoms): 1,151 s on 16 vCPUs (AMD EPYC).", "starts for a second search with the learned potential PET-MAD and D3(BJ) (74 atoms): 236 s on 8 vCPUs (AMD EPYC).", "searches for saddles and their ends with a learned potential, and not DFT (74 atoms): 28 s on one shared H100.", "single points on a second search's paths with the learned potential PET-MAD and D3(BJ) (74 atoms): 27 s on 4 vCPUs (AMD EPYC).", "search for the lowest product with the learned potential PET-MAD and D3(BJ) (74 atoms): 138 s on 16 vCPUs (AMD EPYC).", "first guesses at the step's saddles with the learned potential PET-MAD and D3(BJ) (74 atoms): 162 s on 16 vCPUs (AMD EPYC).", "relaxations with a learned potential, and not DFT (74 atoms): 25 s on one shared H100.", "checks of the proposed structures with the learned potential PET-MAD and D3(BJ) (74 atoms): 29 s on 8 vCPUs (AMD EPYC).", "single points of a molecule or a capped cluster in HSE06-D3(BJ), ωB97M-V, r²SCAN+rVV10, in a triple-zeta basis, in PySCF, 5 runs (2 to 25 atoms): 6 to 257 s each on 8 vCPUs (AMD EPYC).", "CCSD(T) of a molecule or a capped cluster in a triple-zeta basis, with MP2 in a quadruple-zeta one, in PySCF, 4 runs (23 to 25 atoms): 610 to 1,371 s each on 16 vCPUs (AMD EPYC, Intel Xeon).", "CCSD(T) of a molecule or a capped cluster in a triple-zeta basis, with MP2 in a quadruple-zeta one, in PySCF (2 atoms): 8 s on 8 vCPUs (AMD EPYC)."]}